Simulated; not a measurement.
{"formula": "Sr3MnHf2O9", "space_group": "P-3m1", "property": "effective masses", "method": {"name": "r²SCAN+U without spin–orbit coupling or phonons, as the bare bands' conductivity masses, averaged over each edge's carriers at 300 K", "program": "The DFT code and BoltzTraP2 26.3.1", "known_error": "We have no test on magnets, whose masses depend strongly on the functional and the U."}, "notes": ["A carrier's mass is the harmonic mean over directions.", "The distance to the next band is the least at one k-point, among the states within 0.1 eV of the edge.", "The masses are averaged over magnetic domains.", "The moments are held in their order, which a real crystal may have lost at 300 K. Another order, even of nearly the same energy, can halve or double a heavy mass.", "These masses can depend strongly on the U, and with the same U two codes differed by a quarter in one of our tests. Real carriers in such a crystal may hop as small polarons, which are left out.", "The remaining notes are on the crystal's structure and ground state.", "In our tests on oxides, the gap in r²SCAN with a U missed measured ones by 0.5 eV on average, and was about as often too wide as too narrow.", "r²SCAN+U can choose the wrong magnetic order, or give one to a crystal that really has none."], "values": {"electron_mass_mₑ": 2.6, "electron_masses_by_direction_mₑ": {"in the ab plane": 2.6, "along c": 2.5}, "electron_density_of_states_mass_mₑ": 11, "effective_density_of_conduction_states_at_300_K_per_cm3": 8.6e+20, "distance_to_the_next_conduction_band_of_its_spin_eV": 0.0, "hole_mass_mₑ": 2.1, "hole_masses_by_direction_mₑ": {"in the ab plane": 2.1, "along c": 2.2}, "hole_density_of_states_mass_mₑ": 5.3, "effective_density_of_valence_states_at_300_K_per_cm3": 3.1e+20, "distance_to_the_next_valence_band_of_its_spin_eV": 0.0}, "structure": {"cell": {"a": 5.658, "c": 6.942}, "sites": [["Sr", "1a", 0, 0, 0], ["Sr", "2d", "1/3", "2/3", 0.3374], ["Mn", "1b", 0, 0, 0.5], ["Hf", "2d", "1/3", "2/3", 0.8236], ["O", "3e", 0.5, 0, 0], ["O", "6i", 0.1594, 0.8406, 0.6571]], "relaxed_in": "r²SCAN+U (U = 1.7 eV on Mn)", "starting_structure": "a calculated one from the Alexandria database"}, "ground_state": {"method": "r²SCAN+U", "program": "dft", "energy_above_hull_meV_per_atom": 18, "magnetic_order": "antiferromagnetic"}, "notes_on_the_results": {"notes": ["Two bands of one spin meet at the valence top.", "The magnetic cell is twice as large as the crystal's primitive cell. That folds the bands, so the next band can be the same one, brought from another wavevector."]}, "run_times": {"this_property": ["r²SCAN+U single point with band energies, 6 runs (30 atoms, 144 k-points, spin-polarised): from 74 s (bands at 46 k-points) to 7.0 min (bands at 320 k-points) on 16 vCPUs, summing to 21 min.", "BoltzTraP2, band interpolation and Boltzmann transport (30 atoms, 22 bands, 700 irreducible k-points): 33 s on 4 vCPUs (AMD EPYC).", "Together these used 5.7 vCPU-hours."]}}